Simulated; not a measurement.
{"formula": "RbHfF5", "space_group": "Cmce", "property": "point defect", "of": {"defect": "interstitial Rb"}, "method": {"name": "HSE06 supercell at one k-point, with the atoms held where r²SCAN left them after a search in PBEsol, and corrected for its size", "program": "VASP 6.6.1, with our DFT code for the band gap and the permittivities, and pydefect 0.10.1 for the correction"}, "notes": ["Charges from +1 to −1 were calculated, in a supercell of 84 atoms whose images lie 11.1 Å apart. There, at one mean-value k-point, away from Γ, VASP relaxed six defect structures with PBEsol, and then, with r²SCAN, the best at each charge that the defect held. A relaxation stops, often at its first step in the second functional, once it is predicted to gain under 4 meV more in the first or 8 meV in the second, and that gain is counted. One that runs out of steps may have up to 50 meV left. The size correction (after Kumagai and Oba) uses a static permittivity of 6.3 to 9.2 by axis.", "Only its likeliest places were calculated, so a lower one may have been missed. Only the nearest neighbours are listed, so longer bonds may be left out.", "The remaining notes are on the crystal's structure and ground state.", "The gap of a halide in r²SCAN is typically 25 to 35% too narrow, by our tests."], "caution": "Some of these results are doubtful; see the notes after them.", "values": {"host_band_gap_eV": 9.11, "stable_charges": [1, 0], "further_charges_may_be_stable": true, "transition_levels": [{"charges": "+1/0", "above_valence_band_eV": 8.47, "below_conduction_band_eV": 0.64}]}, "structure": {"cell": {"a": 13.326, "b": 7.921, "c": 7.917}, "sites": [["Rb", "8d", 0.2033, 0, 0], ["Hf", "8f", 0, 0.1621, 0.3385], ["F", "8d", 0.4121, 0, 0], ["F", "8f", 0, 0.063, 0.7907], ["F", "8f", 0, 0.2096, 0.0643], ["F", "16g", 0.1443, 0.2142, 0.2895]], "relaxed_in": "r²SCAN", "starting_structure": "a measured one from the Crystallography Open Database"}, "ground_state": {"method": "r²SCAN", "program": "our DFT code", "energy_above_hull_meV_per_atom": 0, "magnetic_order": "none"}, "notes_on_the_results": {"notes": ["VASP then ran HSE06 on two of the defect's structures and on the perfect cell, with the atoms held. Those are the states that were stable in r²SCAN or might become so, and the hybrid hasn't tested any other charge. The valence-band top is the perfect cell's highest level, moved by r²SCAN's step from its k-point to the true top, and the gap of 9.1 eV is HSE06's by our DFT code. These values leave out spin–orbit coupling, which narrows the ground state's gap by 0.03 eV.", "As the Fermi level rises through the gap, the defect's charge goes from +1 to 0. (+1/0) lies 8.47 eV above the valence-band top and 0.64 eV below the conduction-band bottom. No negative state was found to be stable in the gap (but no starting structure put a second electron into the first one's distortion).", "Counting from the valence-band top, the study from r²SCAN's energies, in the same gap, has (+1/0) at 7.39 eV. That study's energy at a charge of 0 isn't plain r²SCAN's, whose self-interaction tends to spread a carrier. The trapped electron's energy is taken from its orbital, as calculated in the same structure without that carrier.", "At a charge of +1, it has 7 F at 2.58 to 3.06 Å and 1 Rb at 3.10 Å, and one Rb atom has moved 1.4 Å away from it. At a charge of 0, with one unpaired electron and 84% of the atoms' spin on one Hf, it has 6 F at 2.56 to 2.93 Å and 1 Rb at 3.09 Å, and one Rb atom has moved 1.5 Å away from it.", "With self-interaction taken out, the study in r²SCAN traps an electron 1.72 eV from the conduction-band bottom, at a charge of 0. Methods can differ by half an eV or more on such a carrier, even on one structure.", "HSE06 often makes so wide a gap too narrow, by a few tenths of an eV or, in the widest, by over 2 eV, so levels may lie further from one edge or both than is given, and one just inside the true gap may be missed.", "The remaining notes are on the crystal's structure and ground state.", "The crystal's relaxation began in space group P2_1/c with 28 atoms in the primitive cell, and ended within 0.03 Å of the higher symmetry of space group Cmce."], "on_the_method": {"known_error": "This sort of defect wasn't checked systematically, but donors' levels deeper than 0.1 eV were 0.3 eV from measured ones on average, and anion vacancies' 0.5 eV."}}, "run_times": {"this_property": ["Our DFT code, r²SCAN single point (28 atoms, 3×3×3 k-mesh): 22 s on 4 vCPUs (Intel Xeon).", "Our DFT code, r²SCAN single point (28 atoms, 90 k-points): 8 s on 16 vCPUs (AMD EPYC).", "Our DFT code, HSE06 single point with band energies (28 atoms, 20 k-points, bands at 3 k-points): 3.7 min on 16 vCPUs (AMD EPYC).", "Our DFT code, r²SCAN single point with band energies (28 atoms, 48 k-points, bands at 4 k-points): 14 s on 16 vCPUs (Intel Xeon).", "Our DFT code, r²SCAN DFPT Γ-point phonons, permittivity and Born charges with their ground state (28 atoms, 3×3×3 k-mesh, further k-points of its own for the field's response): 77 s on 16 vCPUs (AMD EPYC).", "pydefect, finite-size charge corrections, 15 runs: 2 to 4 s each on 4 vCPUs, summing to 39 s.", "Its runs, timed or not, include those on the perfect crystal, and the semilocal search for the defect's structures."]}}